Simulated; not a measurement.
{"step": "CHCHCCHC* → CCHCCHC* + H*", "face": "Rh(111)", "about": "Part of a network of reactions for the thermal atomic layer deposition of Rh on itself. The slab was cut from the crystal at rev-vdW-DF2's lattice (a = 3.811 Å), and is 6.6 Å thick, with its lowest 50% of atoms held. In rev-vdW-DF2's tests of this slab with Cl, CO and an adatom, a finer k-mesh than the energies' moved an energy of adsorption by up to 0.01 eV (0.6%), a wider cell (where the site was the same) by 0.04 eV (2.1%), and more held layers by 0.06 eV (3.0%), where the percentages are of those energies' mean size. The clean slab has no moment in rev-vdW-DF2, but r²SCAN+rVV10 has a magnetic state that is 3 meV an atom lower, which isn't used.", "method": "Plane-wave PAW DFT in our DFT code. rev-vdW-DF2 made the structures and vibrations, from starts that learned potentials proposed, and r²SCAN+rVV10, optB88-vdW and RPBE are single points on those structures. optB88-vdW is close kin to rev-vdW-DF2, so their agreement shows little, and RPBE has no dispersion, so it binds large fragments too weakly. A star marks what is adsorbed. Each fragment is alone in its cell on a clean face, where a film that grows is crowded and rough. Energies are electronic, with no zero-point energy unless they say so. The slab is Rh64, with its lowest 32 atoms held, in a cell of 1.01 nm² by 22.5 Å, with a dipole correction. Its k-mesh is 2×2 shifted for structures and 3×3 shifted for energies, which are extrapolated from a Gaussian smearing of 0.2 eV. Each energy had a search for lower electronic states. rev-vdW-DF2's also tested for a magnet, and the other methods have spin only where it found one. Wavenumbers are with the slab held still, so by the reduced mass the stretch of a bond to one of its atoms is too low, by up to about half where that atom is much the lighter. Reactants and products are each at their lowest found, and apart, from runs that aren't among those timed here. Atoms count as bonded within 1.22 times the sum of their covalent radii plus 0.1 Å, and hollows of different stacking aren't told apart.", "search": "The learned potential PET-MAD began 18 scans and 40 guesses with the bonds half made, and refined the lowest, which it also tried at 24 other places. Another learned potential climbed from 32 copies of the lowest tops. DFT tried 3 of the lowest paths, and a lower one may exist. Moves between sites and conformers are taken to be faster than the step. One calculator jumped between all these structures, which is the likely cause of any warning on its trajectory's energy.", "known_errors": ["Against 15 barriers of small molecules on Ru, Rh, Ir and NiAl, derived from measurements (three are those of functionals that match molecular beams, one of them RPBE), the mean absolute error was 0.41 eV (46% of the mean size) in rev-vdW-DF2, 0.50 (55%) in r²SCAN+rVV10, 0.35 (39%) in optB88-vdW and 0.16 (18%) in RPBE. On average rev-vdW-DF2 put the 7 from the gas 0.56 eV (77%) too low, the 5 splittings on the surface 0.29 eV (31%) too low and the 3 recombinations 0.28 eV (22%) too high. In rev-vdW-DF2, 29 differences between them of over 0.2 eV (0.87 on average) were 58% off, and 86% had the right sign. So rev-vdW-DF2 missed our pass mark (0.2 eV and 25%, with differences under 50% off and 85% right in sign). RPBE met it. Trends between faces are barely tested. No measured case had a halogen, a precursor or a large ligand, or was on Mo or a silicide.", "A random 162 steps were searched again on PET-MAD alone, about three times as hard and from another seed. In rev-vdW-DF2 its top was over 0.1 eV lower (about 14% of a typical barrier) in 24, and that much higher in 11. Only 10 of the lower ones were converged saddles that lead to the products, and those were at most 0.5 eV lower.", "As a test of the program alone, VASP made r²SCAN+rVV10 single points on the same structures for 1099 steps of smaller fragments without spin. Its barriers differed from our DFT code's by a mean 0.004 eV (0.6% of their mean size), and by at most 0.03."], "outcome": "The top is a saddle that was converged on DFT's forces, with a negative curvature along its mode. DFT relaxations from its two sides gave the structures before and after it. Those could stop at 0.05 eV/Å, so either may be a shelf and no true minimum.", "top_above_the_reactants_eV": {"rev-vdW-DF2": 0.76, "r²SCAN+rVV10": 0.78, "optB88-vdW": 0.86, "RPBE": 0.84, "range": "0.10 eV, 12% of their mean size (0.10 eV without RPBE)"}, "reaction_energy_eV": {"rev-vdW-DF2": 0.3, "r²SCAN+rVV10": 0.26, "optB88-vdW": 0.38, "RPBE": 0.35, "range": "0.12 eV, 37% of their mean size (0.12 eV without RPBE)", "signs": "agree"}, "rates": {"about": "By transition-state theory, at kT/h over the highest in free energy of the top and the two sides, with no tunnelling, diffusion or count of equivalent paths. Where two fragments meet, a constant is per site, and is to be multiplied by both coverages. The adsorbate's atoms vibrate harmonically on a rigid slab, with imaginary modes and those under 50 cm⁻¹ raised to that, which understates the entropy of what is loosely bound.", "°C": [200, 300, 400], "forward": {"rev-vdW-DF2_zero_point_change_to_the_top_eV": -0.16, "rev-vdW-DF2_prefactor_over_the_top_at_300_°C_per_s": "9.2e+12", "log10_rate_constant_per_s": {"rev-vdW-DF2": [6.5, 7.7, 8.5], "r²SCAN+rVV10": [6.3, 7.5, 8.4], "optB88-vdW": [5.4, 6.8, 7.8], "RPBE": [5.6, 7.0, 7.9], "range": [1.1, 0.9, 0.7], "range_without_RPBE": [1.1, 0.9, 0.7]}}, "backward": {"rev-vdW-DF2_zero_point_change_to_the_top_eV": -0.02, "rev-vdW-DF2_prefactor_over_the_top_at_300_°C_per_s": "1.2e+13", "log10_rate_constant_per_s": {"rev-vdW-DF2": [8.2, 9.1, 9.8], "r²SCAN+rVV10": [7.7, 8.7, 9.4], "optB88-vdW": [8.1, 9.0, 9.6], "RPBE": [7.9, 8.9, 9.6], "range": [0.5, 0.4, 0.4], "range_without_RPBE": [0.5, 0.4, 0.4]}}}, "in_rev-vdW-DF2": {"apart": {"CHCHCCHC*": "C to 3 Rh (×2); C to 1 Rh (×2); C to 2 Rh", "CCHCCHC*": "C to 3 Rh (×3); C to 1 Rh (×2)", "H*": "H to 3 Rh"}, "along_the_path": {"before": {"eV_against_the_top_on_the_structures_mesh": -0.75, "parting_C7–H8_Å": 1.1, "bonded": "C to 3 Rh; C to 1 Rh (×2); C to 2 Rh (×2)"}, "top": {"eV_against_the_top_on_the_structures_mesh": 0.0, "parting_C7–H8_Å": 1.63, "bonded": "C to 3 Rh (×3); C to 1 Rh (×2); H to 1 Rh"}, "after": {"eV_against_the_top_on_the_structures_mesh": -0.62, "parting_C7–H8_Å": 3.37, "bonded": "C to 3 Rh (×3); C to 1 Rh (×2); H to 3 Rh"}}, "at_the_top": {"bonds_to_the_slab_Å": {"C1–Rh(s)": [1.95, 2.02, 2.06], "C2–Rh(s)": [2.17], "C4–Rh(s)": [2.02, 2.43, 2.44], "C5–Rh(s)": [2.18], "C7–Rh(s)": [1.95, 2.03, 2.07], "H8–Rh(s)": [1.63]}, "own_bonds_Å": {"C1–C2": 1.46, "C2–H3": 1.1, "C2–C4": 1.46, "C4–C5": 1.46, "C5–H6": 1.1, "C5–C7": 1.46}, "bader_charge_e": -0.76, "bader_charges_e": {"C1": -0.33, "C2": -0.06, "H3": 0.07, "C4": -0.15, "C5": -0.05, "H6": 0.07, "C7": -0.3, "H8": 0.0}, "work_function_eV": {"clean": 5.43, "with_it": 4.93}, "d_band_centre_of_the_bonded_atoms_when_clean_eV": -1.77, "largest_move_of_a_slab_atom_Å": 0.29, "wavenumbers_cm-1": "824i 221 265 325 392 424 430 460 481 508 533 565 619 804 831 1022 1074 1102 1112 1248 1261 1814 2998 3005", "structure_Å": "C1 0.00 0.00 1.29; C2 1.19 -0.34 2.06; H3 1.13 -1.07 2.88; C4 2.48 0.21 1.65; C5 3.76 -0.35 2.07; H6 3.81 -1.08 2.89; C7 4.96 0.02 1.32; H8 6.28 -0.75 1.90; Rh(s) -1.52 -0.89 0.23; Rh(s) 1.17 -1.00 0.00; Rh(s) -0.21 1.50 0.07; Rh(s) 3.81 -1.00 0.00; Rh(s) 2.47 1.48 0.08; Rh(s) 6.50 -0.88 0.29; Rh(s) 5.16 1.50 0.07"}}, "run_times": ["a search for a fragment's poses with the learned potential PET-MAD (72 atoms): 355 s on 16 vCPUs (AMD EPYC).", "a search for a step's saddles with the learned potential PET-MAD (72 atoms): 954 s on 16 vCPUs (Intel Xeon).", "rev-vdW-DF2 search for a saddle and its ends in our DFT code, with the learned potential PET-MAD choosing the steps, 2 runs (72 atoms): 809 to 1,178 s each on 16 vCPUs (Intel Xeon).", "rev-vdW-DF2 relaxation of a slab in our DFT code (64 atoms): 27 s on 16 vCPUs (AMD EPYC).", "rev-vdW-DF2 single point on a slab in our DFT code, with a search for lower electronic states, 3 runs (64 to 72 atoms): 21 to 507 s each on 16 vCPUs (AMD EPYC, Intel Xeon).", "r²SCAN+rVV10 single point on a slab in our DFT code, with a search for lower electronic states, 2 runs (64 to 72 atoms): 103 to 203 s each on 16 vCPUs (AMD EPYC, Intel Xeon).", "optB88-vdW single point on a slab in our DFT code, with a search for lower electronic states, 2 runs (64 to 72 atoms): 43 to 67 s each on 16 vCPUs (AMD EPYC, Intel Xeon).", "RPBE single point on a slab in our DFT code, with a search for lower electronic states, 2 runs (64 to 72 atoms): 26 to 39 s each on 16 vCPUs (AMD EPYC).", "searches for saddles and their ends with a learned potential, and not DFT (72 atoms): 6 s on one shared H100.", "rev-vdW-DF2 force constants of an adsorbate by finite differences in our DFT code, 2 runs (72 atoms): 296 to 300 s each on 16 vCPUs (AMD EPYC)."]}